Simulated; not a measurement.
{"formula": "ScCo5P2", "space_group": "Immm", "property": "altermagnetism and spin splitting", "method": {"name": "r²SCAN", "program": "dft", "known_error": "Its classing of a given order agreed with a second analysis for all 137 antiferromagnets in our tests, so it is as sure as the calculated order and structure."}, "notes": ["The remaining notes are on the crystal's structure and ground state.", "r²SCAN puts the magnetic metals Cr, Fe and Co too low in energy beside many of their compounds, so one that has been made can seem unstable, most of all where that element is among its competing phases.", "r²SCAN can give a metal moments that are too large, or that the real one lacks, and can choose the wrong order."], "values": {"is_altermagnet": false, "largest_spin_moment_within_a_sphere_μB": 1.4}, "structure": {"cell": {"a": 3.457, "b": 6.404, "c": 8.609}, "sites": [["Sc", "2a", 0, 0, 0], ["Co", "2d", 0.5, 0, 0.5], ["Co", "8l", 0, 0.1927, 0.3532], ["P", "4j", 0.5, 0, 0.248]], "relaxed_in": "r²SCAN", "starting_structure": "a calculated one from the Alexandria database"}, "ground_state": {"method": "r²SCAN", "program": "dft", "energy_above_hull_meV_per_atom": 139, "magnetic_order": "antiferromagnetic"}, "notes_on_the_results": {"notes": ["In the calculated order, spins are parallel out to 2.53 Å, and opposed in all of the Co2–Co2 pairs at 2.59 Å and in none of the Co1–Co1 pairs at 3.46 Å. An element's sites are numbered as they come in the structure. The real crystal's pattern can be another.", "It isn't an altermagnet, since a translation takes one spin's atoms to the other's, which makes the two spins' bands the same at every k-point. None of the orders that were searched is one."]}}